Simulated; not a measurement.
{"formula": "Na2C2O4", "space_group": "P2_1/c", "property": "dielectric response", "method": {"name": "r²SCAN perturbation theory, at 0 K", "program": "dft", "known_error": "In our tests against measurements, in r²SCAN, electronic permittivities of main-group and closed-shell compounds were typically 4% too high (65 crystals), and static ones under 20 were 4% off (85, mostly measured at room temperature)."}, "notes": ["The indices and the reflectance, at normal incidence, hold well below the gap and above the vibrations, and the polarisability is by Clausius and Mossotti's relation. A single permittivity is a mean over directions, and the single index and the reflectance follow from the mean electronic permittivity. The principal indices are listed lowest first, and the birefringence is their spread.", "Tensors have x along a and y in the plane of a and b, and a Born tensor is that of the atom at its site's listed position, with a row for each direction of the field. An element's sites are numbered in the structure's order.", "The listed frequencies are harmonic, at Γ and transverse, with each degenerate set given once. Stability away from Γ wasn't calculated.", "The remaining notes are on the crystal's structure and ground state.", "The gap in r²SCAN is typically 20 to 30% too narrow, by our tests."], "caution": "The crystal's structure or ground state is in some doubt; see the notes after the results.", "structure": {"cell": {"a": 3.435, "b": 5.245, "c": 10.347, "beta": 92.44}, "sites": [["Na", "4e", 0.2005, 0.0565, 0.1439], ["C", "4e", 0.3851, 0.0429, 0.4361], ["O", "4e", 0.2752, 0.2292, 0.9301], ["O", "4e", 0.3276, 0.6224, 0.8496]], "relaxed_in": "r²SCAN", "starting_structure": "a measured one from the Crystallography Open Database"}, "values": {"static_permittivity": 5.15, "electronic_permittivity": 2.28, "ionic_permittivity": 2.87, "refractive_index": 1.51, "principal_refractive_indices": [1.412, 1.53, 1.581], "birefringence": 0.169, "reflectance_below_the_gap": 0.041, "electronic_polarisability_Å3_per_formula_unit": 6.64, "static_permittivity_tensor": [[4.74, 0, -0.09], [0, 5.86, 0], [-0.09, 0, 4.86]], "electronic_permittivity_tensor": [[2.05, 0, 0.13], [0, 2.5, 0], [0.13, 0, 2.28]], "born_charges_e": [{"site": "Na", "mean": 1.11, "tensor": [[1.03, 0.02, 0], [-0.01, 1.22, 0.03], [0, -0.11, 1.08]]}, {"site": "C", "mean": 1.4, "tensor": [[0.67, -0.34, 0.29], [-0.34, 2.25, 0.44], [0.27, 0.45, 1.28]]}, {"site": "O1", "mean": -1.28, "tensor": [[-0.91, -0.32, -0.15], [-0.41, -2.01, -0.26], [-0.05, 0.1, -0.91]]}, {"site": "O2", "mean": -1.24, "tensor": [[-0.79, -0.03, -0.14], [0.09, -1.47, 0.71], [-0.22, 0.4, -1.46]]}], "infrared_active_frequencies_cm-1": [61, 71, 132, 150, 158, 173, 174, 201, 227, 266, 269, 359, 363, 495, 499, 771, 781, 1335, 1362, 1642, 1654], "permittivity_that_each_adds": [0.0, 0.2, 0.4, 0.73, 0.16, 0.05, 0.02, 0.0, 0.52, 0.1, 0.38, 0.0, 0.0, 0.09, 0.0, 0.04, 0.01, 0.04, 0.01, 0.1, 0.02], "other_optical_frequencies_cm-1": [95, 97, 125, 137, 143, 146, 166, 172, 227, 231, 239, 258, 476, 478, 577, 583, 873, 873, 882, 885, 1443, 1444, 1627, 1657], "highest_polar_longitudinal_frequency_cm-1": 1742}, "measured": ["Measured: highest zone-centre phonon 1643 cm⁻¹ (Raman microprobe).", "Measured: refractive index 1.415 (at 589 nm, least principal value).", "Measured: refractive index 1.524 (at 589 nm, middle principal value)."], "ground_state": {"method": "r²SCAN", "program": "dft", "energy_above_hull_meV_per_atom": 22, "magnetic_order": "none"}, "notes_on_the_results": {"notes": ["Of the 2.87 that the ions add to the mean permittivity, 0.73 comes from the vibration at 150 cm⁻¹ (kinetic energy 66% Na and 25% O), 0.52 from that at 227 cm⁻¹ (65% Na and 27% O) and 0.40 from that at 132 cm⁻¹ (49% Na and 43% O). The lowest vibration that adds 0.1 or more is at 71 cm⁻¹ (51% O, 28% Na and 20% C), and adds 0.20. The polar vibrations' mean frequency, weighted by what each adds and taken over inverse squares, is 153 cm⁻¹.", "The lowest optical vibration's kinetic energy is 45% O, 36% Na and 18% C, and the highest one's 74% C and 26% O.", "The structure's symmetry forbids piezoelectricity.", "The remaining notes are on the crystal's structure and ground state.", "Learned potentials relaxed some other structures of this formula and put them higher, and DFT didn't calculate them, so one may still be lower."]}, "run_times": {"this_property": ["r²SCAN DFPT Γ-point phonons, permittivity and Born charges with their ground state (16 atoms, 56 k-points, further k-points of its own for the field's response): 22 s on 16 vCPUs (AMD EPYC)."]}}